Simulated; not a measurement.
{"material": "amorphous Al₅₆Lu₃₃Si₁₁ oxide", "nominal_atomic_percent": {"Al": 21.92, "Lu": 12.92, "O": 60.86, "Si": 4.31}, "how_its_cells_were_made": "The learned potential PET-MAD-S 1.6 cooled 6 melts of about 100 atoms (starting temperature 3500 to 4000 K) at 76 to 89 K/ps, with its pressure corrected to DFT's, to 45% of their starting temperature, and then to 300 K in a few ps. VASP, in r²SCAN+rVV10 without spin, then relaxed each glass's atoms and volume at 0 K. Springs kept the hot anions from pairing. So fast a quench leaves more disorder than a real glass has, and the composition may really crystallise or unmix.", "cell": "Number 6 of 6. One cell's values scatter about the glass's.", "atoms_in_the_cell": {"Al": 22, "Lu": 12, "O": 61, "Si": 5}, "structure": {"method": "A learned potential's quench, last relaxed in r²SCAN+rVV10 by our DFT code.", "cubic_cell_side_angstrom": 10.684, "positions_angstrom": {"Al": [[10.2, 4.76, 5.68], [5.97, 9.17, 3.18], [6.19, 4.08, 3.77], [4.06, 2.66, 5.6], [4.38, 0.0, 6.95], [1.62, 7.4, 2.86], [5.57, 7.82, 9.21], [2.8, 3.06, 0.37], [7.49, 7.92, 0.85], [3.51, 8.38, 4.9], [9.39, 9.88, 10.51], [8.73, 8.95, 5.16], [2.38, 2.28, 3.28], [10.15, 2.12, 6.89], [9.35, 10.16, 2.63], [10.52, 9.85, 7.49], [4.7, 2.72, 8.43], [9.74, 5.86, 1.68], [1.19, 0.7, 1.19], [2.54, 8.64, 0.04], [5.03, 1.25, 1.62], [4.41, 10.22, 9.57]], "Lu": [[10.02, 3.75, 10.11], [4.88, 5.72, 6.59], [1.46, 10.48, 4.93], [8.29, 6.94, 8.27], [4.53, 6.67, 2.05], [7.05, 4.51, 0.57], [7.43, 3.56, 8.01], [6.85, 1.16, 4.32], [1.79, 7.0, 7.38], [1.63, 1.19, 8.83], [9.61, 2.89, 3.32], [7.33, 0.09, 7.76]], "O": [[7.18, 8.09, 9.81], [6.16, 6.83, 7.83], [10.36, 3.06, 5.44], [8.26, 5.1, 9.35], [7.38, 9.53, 4.17], [1.14, 2.32, 0.31], [0.03, 6.91, 2.59], [0.91, 8.76, 6.72], [10.54, 6.34, 8.25], [6.49, 5.46, 4.94], [1.09, 5.52, 5.63], [10.06, 9.58, 4.18], [2.64, 7.71, 1.47], [5.73, 4.87, 2.31], [2.74, 6.13, 3.53], [7.9, 0.19, 10.02], [3.56, 5.67, 8.46], [5.23, 6.36, 10.52], [5.2, 2.72, 4.26], [1.15, 1.1, 2.9], [8.28, 7.33, 5.68], [9.24, 5.3, 4.25], [1.56, 3.83, 3.49], [10.38, 10.55, 1.16], [0.48, 0.68, 6.75], [8.87, 9.51, 6.89], [0.03, 5.78, 0.11], [3.22, 4.76, 0.35], [2.31, 10.41, 0.25], [2.04, 8.68, 3.96], [8.61, 5.02, 6.61], [9.66, 8.11, 9.9], [5.31, 0.45, 0.07], [5.51, 9.63, 8.24], [3.17, 10.5, 8.37], [8.73, 1.03, 3.11], [6.02, 8.2, 1.72], [8.43, 1.88, 7.11], [0.16, 2.89, 8.31], [4.84, 8.02, 3.87], [8.1, 6.35, 1.29], [3.48, 9.92, 5.69], [3.87, 1.79, 7.12], [5.47, 3.68, 7.05], [5.98, 0.49, 6.18], [5.39, 4.04, 9.61], [3.48, 2.19, 1.81], [5.45, 0.17, 2.91], [6.18, 1.74, 8.84], [7.66, 3.18, 3.95], [3.41, 4.35, 5.41], [2.79, 1.68, 4.81], [3.32, 2.45, 9.53], [3.44, 7.16, 6.12], [9.38, 4.09, 1.54], [8.07, 2.74, 10.07], [4.15, 8.56, 10.04], [6.43, 2.26, 1.11], [1.57, 7.71, 9.58], [8.49, 9.22, 1.39], [10.5, 10.48, 9.14]], "Si": [[8.04, 5.81, 5.23], [2.2, 4.96, 4.51], [0.13, 6.99, 9.73], [4.26, 5.22, 9.85], [6.92, 1.48, 10.36]]}}, "density": {"method": "The volume that VASP's r²SCAN+rVV10 gave after the learned potential's quench.", "known_error": "It was 4% from the measured density (root mean square) in 45 oxide glasses and dense films.", "g_per_cm3": 5.19}, "thermal_conductivity": {"method": "Calculated by the harmonic theory of Allen and Feldman, in r²SCAN+rVV10 without spin, by our plane-wave PAW DFT code. That relaxed the cell's atoms again at its volume, to 0.003 eV/Å, and found its force constants by perturbation theory, at 500 eV and Γ. They were interpolated to 4×4×4 wavevectors, with the long-ranged forces of the Born charges. A mode's diffusivity sums its couplings to the others by the heat flux, and we gave that sum's delta function a Gaussian's standard deviation of 1.3 meV, which is four spacings of the lower half of the modes. The modes have Bose–Einstein statistics, and the structure is frozen at every temperature. Anharmonicity, the long free paths of sound waves, any electrons' heat and a film's interfaces are left out.", "known_error": "It usually reads low, and it failed its check on films. For about 55 bulk oxide glasses at room temperature, it gave a median 0.8 of the measured value, and 0.65 to 1.1 for eight in ten. About a quarter of those were measured as diffusivities, which we multiplied by our own heat capacities. For 19 oxide and nitride films the median was 0.8 too, but that range was 0.5 to 1.6, and it predicted the changes between one laboratory's films no better than assuming none. In–Zn and In–Ga–Zn oxides read 0.45 to 0.75, and no oxide of Hf or Zr could be checked. Other temperatures are nearly unchecked, and the cold values can be much lower still, as Si₃N₄'s was at 100 K.", "at_300_k_w_per_m_k": 0.831, "along_x_y_and_z_at_300_k_w_per_m_k": [0.785, 0.846, 0.863], "by_temperature_w_per_m_k": {"100 K": 0.363, "150 K": 0.535, "200 K": 0.665, "250 K": 0.761, "300 K": 0.831, "400 K": 0.924, "500 K": 0.978, "600 K": 1.01}}, "dielectric_response": {"method": "Perturbation theory in r²SCAN+rVV10 by our DFT code, on a shifted 2×2×2 mesh, with the ions' part from the harmonic modes at Γ. One soft mode can dominate that part in a cell.", "known_error": "These weren't themselves checked against measurements. In 356 oxide cells both constants were a median 2% above those of a method in VASP, whose static constant erred by about 25% against measured oxides. That one was 1.6 to 1.8 times too high for five of nine films with much La or Zr, and only 0.4 to 0.6 of the four highest measured constants, those of Nb₂O₅, SrTa₂O₆, LaLuO₃ and a bismuth borate.", "electronic_dielectric_constant": 3.04, "static_dielectric_constant": 9.56, "mean_born_charges_e": {"Al": 2.73, "Lu": 3.5, "O": -1.93, "Si": 3.15}}, "run_times": ["r²SCAN+rVV10 relaxation, perturbation theory with a field and Allen–Feldman sums in our DFT code (100 atoms): 496 s on 16 vCPUs (AMD EPYC)."]}